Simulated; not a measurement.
{"formula": "Fr6NiSi2O8", "space_group": "P-1", "property": "magnetic ground state among collinear orders", "method": {"name": "r²SCAN+U (U = 2.4 eV on Ni)", "program": "dft", "known_error": "On oxides and halides with a U in our tests, it told rightly whether a magnet has a net moment or is an antiferromagnet in 158 of 184, missed measured ordered moments by 0.3 μB on average, and gave an order to 10 of 11 that really have none."}, "notes": ["The values leave out spin–orbit coupling.", "Nearly all the compounds of Fr from which the hull is built are copies of like elements' compounds, so a missing competing phase is likelier than usual.", "In a compound of low-spin Fe, Co or Ni without moments, the gap in r²SCAN+U can be too wide as well as too narrow."], "structure": {"cell": {"a": 7.077, "b": 7.177, "c": 8.153, "alpha": 88.02, "beta": 88.52, "gamma": 69.51}, "sites": [["Fr", "2i", 0.2021, 0.203, 0.5098], ["Fr", "2i", 0.2765, 0.2837, 0.0187], ["Fr", "2i", 0.3418, 0.6675, 0.3297], ["Ni", "1a", 0, 0, 0], ["Si", "2i", 0.2187, 0.7675, 0.7803], ["O", "2i", 0.011, 0.9714, 0.7679], ["O", "2i", 0.1818, 0.574, 0.7096], ["O", "2i", 0.2286, 0.7609, 0.9851], ["O", "2i", 0.4147, 0.8012, 0.6943]], "relaxed_in": "r²SCAN+U (U = 2.4 eV on Ni)", "starting_structure": "a guess, made by putting other elements into another crystal's structure, with its cell estimated from like compounds, by learned potentials and a fit to DFT's volumes"}, "values": {"magnetic_order": "none", "kind_of_order_is_decided_in_this_method": true, "net_moment_μB_per_formula_unit": 0.0}, "ground_state": {"method": "r²SCAN+U", "program": "dft", "energy_above_hull_meV_per_atom": 12}, "notes_on_the_results": {"notes": ["No lower state came from starting with parallel or opposed spins."]}}